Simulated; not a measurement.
{"formula": "AuSbF6", "space_group": "Fm-3m", "property": "electronic permittivity and Born charges", "method": {"name": "HSE06 perturbation theory, with the ions held, on the structure from r²SCAN", "program": "dft", "known_error": "In our tests of HSE06 on 19 crystals without moments, the electronic permittivity was typically 2% from the measured one, and at worst 35% too low."}, "notes": ["The indices and the reflectance, at normal incidence, hold well below the gap and above the vibrations, and the polarisability is by Clausius and Mossotti's relation.", "Tensors have x along a and y in the plane of a and b, and a Born tensor is that of the atom at its site's listed position, with a row for each direction of the field.", "The values leave out spin–orbit coupling.", "The remaining notes are on the crystal's structure and ground state.", "With spin–orbit coupling a gap in r²SCAN is usually too narrow, so it needn't be nearer the real one than the gap without."], "caution": "Some of these results are doubtful; see the notes after them.", "structure": {"cell": {"a": 8.735}, "sites": [["Au", "4a", 0, 0, 0], ["Sb", "4b", 0.5, 0.5, 0.5], ["F", "24e", 0.2821, 0, 0]], "relaxed_in": "r²SCAN", "starting_structure": "a calculated one from the Alexandria database"}, "values": {"electronic_permittivity": 2.13, "refractive_index": 1.46, "principal_refractive_indices": [1.46, 1.46, 1.46], "birefringence": 0.0, "reflectance_below_the_gap": 0.035, "electronic_polarisability_Å3_per_formula_unit": 10.9, "electronic_permittivity_tensor": [[2.13, 0, 0], [0, 2.13, 0], [0, 0, 2.13]], "born_charges_e": [{"site": "Au", "mean": 1.46}, {"site": "Sb", "mean": 4.26}, {"site": "F", "mean": -0.95, "tensor": [[-1.61, 0, 0], [0, -0.62, 0], [0, 0, -0.62]]}]}, "ground_state": {"method": "r²SCAN", "program": "dft", "energy_above_hull_meV_per_atom": 83, "magnetic_order": "none"}, "notes_on_the_results": {"notes": ["Where the gap without exact exchange is narrow or closed, as it is here, HSE06's electronic permittivity can be far off.", "The structure's stability wasn't tested in HSE06. In r²SCAN a vibration at Γ is imaginary, at 36i cm⁻¹.", "The remaining notes are on the crystal's structure and ground state.", "In our tests on compounds of Rh, Ir, Pd, Pt or Au with oxygen or a halogen, so narrow a gap in r²SCAN was typically 45 to 65% narrower than HSE06's, which may itself be too wide."]}, "run_times": {"this_property": ["HSE06 single point (8 atoms, 4×4×4 k-mesh): 12 s on 16 vCPUs (AMD EPYC).", "HSE06 DFPT permittivity and Born charges with their ground state (8 atoms, 4×4×4 k-mesh, further k-points of its own for the field's response): 45 s on 16 vCPUs (AMD EPYC).", "Together these used 15 vCPU-minutes."]}}